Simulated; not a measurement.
{"formula": "WMoRuIr", "space_group": "Pmmm", "property": "relaxed structure and formation energy", "method": {"name": "r²SCAN", "program": "dft", "known_error": "On alloys and other crystals with few anions or none in our tests, it missed measured formation enthalpies by 0.05 eV per atom and volumes by 1.5% on average. Its competing phases and elements may have used any of our builds. Put on one zero, their energies agreed within 0.13 meV per atom in nine of ten, but about one magnetic run in fifty ended in another state."}, "notes": ["A learned potential took the relaxation's first steps, and DFT finished it. No distortion of lower symmetry was looked for, except any that an order of spins or orbitals brings, so the crystal may be unstable against one.", "The values with spin–orbit coupling rest on a further run, with no atom moved. All the others leave it out.", "The hull is built from a list of measured and predicted phases of these elements, in the same method. Most of those were relaxed by a learned potential and then loosely by DFT, which in a few left the potential's cell as it was.", "In our tests the cohesive energies of 22 transition metals missed by 0.4 eV per atom on average, and a compound carries its elements' errors in proportion.", "The states at the Fermi level are averaged over about 0.1 eV.", "The formation energy is relative to bcc W, bcc Mo, hcp Ru and fcc Ir.", "Our list of phases has no other structure of this formula, so none was compared."], "values": {"formation_energy_eV_per_atom": -0.134, "energy_above_hull_meV_per_atom": 73, "cohesive_energy_eV_per_atom": 6.89, "band_gap_eV": 0.0, "states_at_fermi_level_per_eV_per_atom": 0.74, "unenhanced_sommerfeld_coefficient_mJ_per_K2_per_mol_of_atoms": 1.75, "density_g_per_cm3": 16.15, "volume_Å3_per_atom": 14.73, "magnetic_order": "none", "formation_energy_with_spin_orbit_eV_per_atom": -0.13, "band_gap_with_spin_orbit_eV": 0.0, "states_at_fermi_level_with_spin_orbit_per_eV_per_atom": 0.75, "dimensions_of_bonding": 3, "is_polar": false, "nearest_neighbours_Å": {"Mo–Ru": 2.74, "W–Ir": 2.74}, "neighbours": {"W": "4 Ir at 2.74 Å, 4 Ru at 2.75 Å and 4 Mo at 2.77 Å [cuboctahedron]", "Mo": "4 Ru at 2.74 Å, 4 Ir at 2.75 Å and 4 W at 2.77 Å [cuboctahedron]", "Ru": "4 Mo at 2.74 Å, 4 W at 2.75 Å and 4 Ir at 2.77 Å [cuboctahedron]", "Ir": "4 W at 2.74 Å, 4 Mo at 2.75 Å and 4 Ru at 2.77 Å [cuboctahedron]"}, "shortest_distances_of_other_pairs_Å": {"W–W": 3.85, "Mo–Mo": 3.85, "Ru–Ru": 3.85, "Ir–Ir": 3.85}, "lowest_mixture_of_other_formulas": [{"formula": "WRu2Ir", "space_group": "Cmcm", "share_of_atoms": 0.5, "formation_energy_eV_per_atom": -0.241, "structure_is_by_analogy": true}, {"formula": "MoIr", "space_group": "Pmma", "share_of_atoms": 0.25, "formation_energy_eV_per_atom": -0.34, "structure_is_from": "the Materials Project"}, {"formula": "WMo", "space_group": "Pm-3m", "share_of_atoms": 0.25, "formation_energy_eV_per_atom": -0.008, "structure_is_from": "OQMD"}], "energy_above_that_mixture_meV_per_atom": 73}, "structure": {"cell": {"a": 3.853, "b": 3.905, "c": 3.916}, "sites": [["W", "1a", 0, 0, 0], ["Mo", "1g", 0, 0.5, 0.5], ["Ru", "1d", 0.5, 0, 0.5], ["Ir", "1f", 0.5, 0.5, 0]], "relaxed_in": "r²SCAN", "before_relaxation": {"source": "a calculated one from the Alexandria database", "space_group": "Pmmm", "cell": {"a": 3.875, "b": 3.936, "c": 3.941}, "sites": [["W", "1a", 0, 0, 0], ["Mo", "1g", 0, 0.5, 0.5], ["Ru", "1d", 0.5, 0, 0.5], ["Ir", "1f", 0.5, 0.5, 0]]}}, "notes_on_the_results": {"notes": ["No lower state came from starting with parallel or opposed spins."]}, "run_times": {"relaxation_and_ground_state": ["The learned potential PET-MAD, first guess at the structure, which DFT may not use (4 atoms): 9 s on 4 vCPUs (Intel Xeon).", "r²SCAN single point, 12 runs: from 7 s (4 atoms, 588 k-points, light settings) to 29 s (8 atoms, 320 k-points, spin-polarised, light settings) on 4 vCPUs (Intel Xeon), summing to 3.0 min.", "r²SCAN relaxation (4 atoms, 640 k-points, 6 steps): 17 s on 4 vCPUs (Intel Xeon).", "r²SCAN relaxation (4 atoms, 3,456 k-points, 5 steps): 17 s on 16 vCPUs (Intel Xeon).", "r²SCAN single point with band energies (4 atoms, 686 k-points, bands at 559 k-points): 18 s on 4 vCPUs (Intel Xeon).", "r²SCAN single point with density of states (4 atoms, 2,304 k-points): 27 s on 4 vCPUs (Intel Xeon).", "r²SCAN+SOC single point with density of states (4 atoms, 2,304 k-points): 25 s on 16 vCPUs (Intel Xeon).", "Together these used 28 vCPU-minutes."]}}